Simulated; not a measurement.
{"formula": "Y3Sc2Mg", "space_group": "P4/mmm", "property": "relaxed structure and formation energy", "method": {"name": "r²SCAN", "program": "dft", "known_error": "On alloys and other crystals with few anions or none in our tests, it missed measured formation enthalpies by 0.05 eV per atom and volumes by 1.5% on average. Its competing phases and elements may have used any of our builds. Put on one zero, their energies agreed within 0.13 meV per atom in nine of ten, but about one magnetic run in fifty ended in another state."}, "notes": ["A learned potential took the relaxation's first steps, and DFT finished it. No distortion of lower symmetry was looked for, except any that an order of spins or orbitals brings, so the crystal may be unstable against one.", "The hull is built from a list of measured and predicted phases of these elements, in the same method. Most of those were relaxed by a learned potential and then loosely by DFT, which in a few left the potential's cell as it was.", "In our tests the cohesive energies of 22 transition metals missed by 0.4 eV per atom on average, and a compound carries its elements' errors in proportion.", "The states at the Fermi level are averaged over about 0.1 eV.", "A label such as Y1 counts that element's sites, in the structure's order.", "The formation energy is relative to hcp Y (ferromagnetic in r²SCAN, unlike the real metal; the moments lower that metal by about 40 meV per Y atom), hcp Sc (ferromagnetic in r²SCAN, unlike the real metal; the moments lower that metal by about 40 meV per Sc atom) and hcp Mg.", "Our list of phases has no other structure of this formula, so none was compared.", "r²SCAN can give a metal moments that are too large, or that the real one lacks, and can choose the wrong order."], "caution": "Some of these results are doubtful; see the notes after them.", "values": {"formation_energy_eV_per_atom": 0.016, "energy_above_hull_meV_per_atom": 54, "cohesive_energy_eV_per_atom": 3.67, "band_gap_eV": 0.0, "states_at_fermi_level_per_eV_per_atom": 0.75, "unenhanced_sommerfeld_coefficient_mJ_per_K2_per_mol_of_atoms": 1.77, "density_g_per_cm3": 3.67, "volume_Å3_per_atom": 28.73, "magnetic_order": "ferrimagnetic", "kind_of_order_is_decided_in_this_method": false, "net_moment_μB_per_formula_unit": 0.09, "dimensions_of_bonding": 3, "is_polar": false, "nearest_neighbours_Å": {"Y–Mg": 3.34, "Y–Sc": 3.35}, "neighbours": {"Y1": "8 Sc at 3.39 Å and 4 Y at 3.66 Å [cuboctahedron]", "Y2": "4 Mg at 3.34 Å, 4 Sc at 3.35 Å and 4 Y at 3.66 Å [cuboctahedron]", "Sc": "8 Y (4 at 3.35 and 4 at 3.39 Å) and 4 Sc at 3.66 Å [cuboctahedron]", "Mg": "8 Y at 3.34 Å and 4 Mg at 3.66 Å [cuboctahedron]"}, "lowest_mixture_of_other_formulas": [{"formula": "YMg", "space_group": "Pm-3m", "share_of_atoms": 0.333, "formation_energy_eV_per_atom": -0.112, "structure_is_from": "the Materials Project"}, {"formula": "Sc", "share_of_atoms": 0.333}, {"formula": "Y", "share_of_atoms": 0.333}], "energy_above_that_mixture_meV_per_atom": 54}, "structure": {"cell": {"a": 3.662, "c": 12.854}, "sites": [["Y", "1a", 0, 0, 0], ["Y", "2g", 0, 0, 0.3357], ["Sc", "2h", 0.5, 0.5, 0.1706], ["Mg", "1d", 0.5, 0.5, 0.5]], "relaxed_in": "r²SCAN", "before_relaxation": {"source": "a calculated one from the Alexandria database", "space_group": "P4/mmm", "cell": {"a": 3.549, "c": 13.432}, "sites": [["Y", "1a", 0, 0, 0], ["Y", "2g", 0, 0, 0.3357], ["Sc", "2h", 0.5, 0.5, 0.1684], ["Mg", "1d", 0.5, 0.5, 0.5]]}}, "notes_on_the_results": {"notes": ["The magnetic order is undecided, since the lowest states are too close to rank with confidence."]}, "run_times": {"relaxation_and_ground_state": ["The learned potential PET-MAD, first guess at the structure, which DFT may not use (6 atoms): 12 s on 4 vCPUs (AMD EPYC).", "r²SCAN single point, 15 runs: from 6 s (6 atoms, 196 k-points, light settings) to 47 s (12 atoms, 100 k-points, spin-polarised, light settings) on 4 vCPUs (AMD EPYC), summing to 6.0 min.", "r²SCAN single point, 4 runs (12 atoms, 128 k-points, spin-polarised, light settings): 20 to 30 s each on 16 vCPUs (AMD EPYC), summing to 1.7 min.", "r²SCAN relaxation, 3 runs (6 atoms, spin-polarised): from 21 s (196 k-points, 5 steps) to 29 s (196 k-points, 7 steps) on 16 vCPUs (AMD EPYC), summing to 72 s.", "r²SCAN single point with band energies (6 atoms, 512 k-points, bands at 141 k-points, spin-polarised): 10 s on 16 vCPUs (AMD EPYC).", "Together these used 73 vCPU-minutes."]}}